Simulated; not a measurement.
{"material": "amorphous Sc₀.₇Ba₀.₃O₀.₈₂N₀.₃₅ on AlGaAs₂", "family": "amorphous insulators on silicon, germanium and other cubic channels", "design": {"channel": "AlGaAs2", "host": "Sc", "guest": "Ba", "share": 0.3, "nitrogen": 0.3}, "what": "one periodic stack of amorphous Sc₀.₇Ba₀.₃O₀.₈₂N₀.₃₅ and AlGaAs₂(001), with two interfaces", "formula": "Al24Ba18Ga24Sc42As40N24O57", "method": "A stack is periodic, with two abrupt interfaces on AlGaAs₂(001), and has no native oxide, interlayer, hydrogen or fixed charge. Both of the channel's faces end in Al and Ga. The insulator has just enough extra anions to take the electrons of the faces' cut bonds. The channel is an unstrained, ordered cell of eight atoms, and not a random alloy. The insulator was melted and quenched between the faces by the learned potential PET-MAD, with every mass set to 25 u, under restraints that keep the channel whole, its back bonds free of anions, the anions apart and the film unpolarised. Then r²SCAN relaxed it for up to about eight steps at one k-point, with the channel's inner planes held, and lined up the two sides by the potentials at their atoms. The insulator's edges are medians over 6 cells of the glass alone, which PET-MAD quenched and r²SCAN relaxed. They are from PBE0 with 1/ε∞ of exact exchange, in one snapshot of PET-MAD's zero-point and 300 K vibrations. The channel's edges are HSE06's at r²SCAN's lattice, with the valence edge raised as spin–orbit coupling raises r²SCAN's. The code is our DFT code, but for the channel's lattice and spin–orbit shift and the glass's ε∞, which are VASP's.", "check_against_measurements": {"summary": "This method failed its check, against internal photoemission from one group on 12 channels and photoemission from seven groups on silicon. Between channels, a change in the insulator's conduction edge over the channel's valence edge was 0.68 eV off (root mean square), where 0.5 was allowed and predicting no change gives 0.70. A change of insulator was 0.69 eV off for electrons, against 0.64, and 0.87 for holes, against 0.92. Without silica, both were about twice as far off as predicting no change. Against internal photoemission, the conduction edges of insulators other than silica lay 0.5 eV too low on silicon, on average, and 0.5 eV too high on germanium. Barriers for holes were 0.7 eV too high on average, and Al₂O₃'s and HfO₂'s on silicon 0.9 to 2.3 eV too high. Nine of the alloy channels weren't compared, SiGe among them. The channel's gap, which the barrier for electrons subtracts, is unchecked, as are the density, the permittivity and the bonds.", "properties": {}}, "caveats": ["The potential feels no long-range field, and it sets where the ions near the interface end up, and so the interface's dipole. Melting eight pairs again in r²SCAN moved their mean barriers by up to 0.7 eV, and the standard errors leave that out.", "A stack has a gap if r²SCAN gives it over 0.3 eV at its one k-point. The others are averaged in, and the mean is unsound if they are the majority.", "By our own rule, a cell is partly crystallised if its cations' strongest Bragg peak is over half a perfect crystal's. Glassy ones have 0.15 to 0.4 of it, and some lie between.", "The hybrid's gaps of these glasses can miss those of real films by about 2 eV either way. Silica's is 9.9 eV against a measured 8.9 (Afanas'ev and Stesmans, 2000)."], "this_stack": {"electron_barrier_ev": 0.764, "hole_barrier_ev": 0.969, "r2scan_gap_at_one_k_point_ev": 1.796}, "mean_of_all_stacks": {"electron_barrier_ev": 0.566, "hole_barrier_ev": 1.17, "percent_with_a_gap": 100.0}, "partly_crystallised": false, "strongest_bragg_peak_of_the_cations": 0.204, "mean_atom_of_the_channel_faces": {"bonds_to_insulator_anions": 1.75, "bonds_to_insulator_cations": 0.188, "bonds_along_the_face": 0.0, "share_with_under_four_bonds": 0.25}, "largest_force_left_ev_angstrom": 0.057, "quench_ps": 13.8, "structure_from_learned_potential": {"lattice_angstrom": [[11.347, 0.0, 0.0], [0.0, 11.347, 0.0], [0.0, 0.0, 34.449]], "sites_fractional": [["Al", 0.0094, 0.0317, 0.42], ["Ga", 0.2408, 0.2475, 0.4193], ["Al", 0.995, 0.4805, 0.4147], ["Ga", 0.2802, 0.7683, 0.4146], ["Al", 0.5075, 0.9737, 0.4178], ["Ga", 0.7857, 0.3144, 0.4023], ["Al", 0.5194, 0.5277, 0.4183], ["Ga", 0.7369, 0.7108, 0.4003], ["As", 0.13, 0.3707, 0.3717], ["As", 0.3858, 0.125, 0.3792], ["As", 0.1217, 0.8788, 0.3786], ["As", 0.38, 0.6267, 0.372], ["As", 0.6116, 0.3838, 0.3718], ["As", 0.8766, 0.1358, 0.373], ["As", 0.6334, 0.8749, 0.3695], ["As", 0.8915, 0.6127, 0.3663], ["Al", 0.0043, 0.2518, 0.3292], ["Ga", 0.2526, 0.0024, 0.3343], ["Al", 0.0072, 0.7558, 0.3305], ["Ga", 0.2508, 0.5017, 0.3306], ["Al", 0.4965, 0.2463, 0.3315], ["Ga", 0.7548, 0.007, 0.3294], ["Al", 0.5006, 0.7503, 0.3289], ["Ga", 0.7494, 0.4988, 0.3281], ["As", 0.1246, 0.125, 0.2882], ["As", 0.3754, 0.375, 0.2882], ["As", 0.1246, 0.625, 0.2882], ["As", 0.3754, 0.875, 0.2882], ["As", 0.6246, 0.125, 0.2882], ["As", 0.8754, 0.375, 0.2882], ["As", 0.6246, 0.625, 0.2882], ["As", 0.8754, 0.875, 0.2882], ["Al", 0.0, 0.0, 0.247], ["Ga", 0.25, 0.25, 0.247], ["Al", 0.0, 0.5, 0.247], ["Ga", 0.25, 0.75, 0.247], ["Al", 0.5, 0.0, 0.247], ["Ga", 0.75, 0.25, 0.247], ["Al", 0.5, 0.5, 0.247], ["Ga", 0.75, 0.75, 0.247], ["As", 0.1246, 0.375, 0.2059], ["As", 0.3754, 0.125, 0.2059], ["As", 0.1246, 0.875, 0.2059], ["As", 0.3754, 0.625, 0.2059], ["As", 0.6246, 0.375, 0.2059], ["As", 0.8754, 0.125, 0.2059], ["As", 0.6246, 0.875, 0.2059], ["As", 0.8754, 0.625, 0.2059], ["Al", 0.0, 0.25, 0.1647], ["Ga", 0.25, 0.0, 0.1647], ["Al", 0.0, 0.75, 0.1647], ["Ga", 0.25, 0.5, 0.1647], ["Al", 0.5, 0.25, 0.1647], ["Ga", 0.75, 0.0, 0.1647], ["Al", 0.5, 0.75, 0.1647], ["Ga", 0.75, 0.5, 0.1647], ["As", 0.1246, 0.125, 0.1235], ["As", 0.3754, 0.375, 0.1235], ["As", 0.1246, 0.625, 0.1235], ["As", 0.3754, 0.875, 0.1235], ["As", 0.6246, 0.125, 0.1235], ["As", 0.8754, 0.375, 0.1235], ["As", 0.6246, 0.625, 0.1235], ["As", 0.8754, 0.875, 0.1235], ["Al", 0.9937, 0.0031, 0.0816], ["Ga", 0.2455, 0.2604, 0.0816], ["Al", 0.9952, 0.4986, 0.0817], ["Ga", 0.2504, 0.7558, 0.083], ["Al", 0.5003, 0.0014, 0.0827], ["Ga", 0.7527, 0.2482, 0.0792], ["Al", 0.4948, 0.5041, 0.0831], ["Ga", 0.7496, 0.7509, 0.0834], ["As", 0.1159, 0.3768, 0.037], ["As", 0.3868, 0.1381, 0.0403], ["As", 0.12, 0.8774, 0.0422], ["As", 0.3809, 0.6359, 0.0411], ["As", 0.6243, 0.3878, 0.041], ["As", 0.8739, 0.1158, 0.0338], ["As", 0.6241, 0.8741, 0.0412], ["As", 0.8776, 0.6313, 0.0405], ["Al", 0.021, 0.2196, 0.9898], ["Ga", 0.2117, 0.0474, 0.0139], ["Al", 0.005, 0.7483, 0.995], ["Ga", 0.1992, 0.5671, 0.0144], ["Al", 0.503, 0.2826, 0.9945], ["Ga", 0.7836, 0.9362, 0.9932], ["Al", 0.5131, 0.7479, 0.993], ["Ga", 0.7057, 0.5568, 0.0069], ["N", 0.4231, 0.8027, 0.9528], ["N", 0.1445, 0.1283, 0.9729], ["Sc", 0.1699, 0.9792, 0.5797], ["N", 0.8704, 0.9827, 0.8298], ["Ba", 0.5479, 0.4602, 0.5373], ["N", 0.7016, 0.2849, 0.6755], ["O", 0.4203, 0.0493, 0.9306], ["Ba", 0.0505, 0.7157, 0.4912], ["Sc", 0.6097, 0.6029, 0.8408], ["O", 0.9222, 0.2605, 0.6203], ["O", 0.8779, 0.388, 0.7564], ["O", 0.1458, 0.8435, 0.6183], ["Ba", 0.4898, 0.7385, 0.4827], ["O", 0.8566, 0.7874, 0.8885], ["O", 0.6576, 0.6225, 0.7274], ["Ba", 0.6642, 0.6178, 0.6501], ["Ba", 0.6492, 0.0883, 0.5299], ["O", 0.2021, 0.3347, 0.5847], ["Sc", 0.2491, 0.9519, 0.8424], ["O", 0.379, 0.3714, 0.6864], ["Sc", 0.2758, 0.342, 0.7362], ["Sc", 0.98, 0.7605, 0.6082], ["Sc", 0.7413, 0.8599, 0.8482], ["N", 0.7625, 0.5948, 0.5223], ["O", 0.9597, 0.7903, 0.6677], ["Sc", 0.0441, 0.2454, 0.5724], ["Sc", 0.4636, 0.8, 0.8085], ["O", 0.3419, 0.9783, 0.581], ["Sc", 0.7812, 0.1075, 0.865], ["Sc", 0.1356, 0.8428, 0.6795], ["Sc", 0.1618, 0.5096, 0.5743], ["Ba", 0.5101, 0.1092, 0.7849], ["Sc", 0.538, 0.2993, 0.7032], ["O", 0.2639, 0.6979, 0.4635], ["O", 0.851, 0.7939, 0.7463], ["Sc", 0.9316, 0.9722, 0.5262], ["O", 0.4457, 0.5086, 0.4627], ["O", 0.6051, 0.184, 0.973], ["O", 0.7965, 0.0635, 0.7353], ["Sc", 0.3161, 0.7589, 0.7374], ["Ba", 0.2664, 0.5487, 0.8346], ["Sc", 0.7029, 0.9122, 0.623], ["N", 0.5221, 0.116, 0.706], ["Ba", 0.2484, 0.0235, 0.4831], ["Sc", 0.6714, 0.7867, 0.7454], ["Ba", 0.5041, 0.282, 0.8965], ["O", 0.2547, 0.0837, 0.8021], ["N", 0.1668, 0.6951, 0.7095], ["N", 0.5519, 0.3631, 0.7589], ["Sc", 0.0294, 0.3923, 0.7903], ["Ba", 0.0167, 0.7862, 0.7983], ["O", 0.9251, 0.2886, 0.9576], ["Sc", 0.9658, 0.9079, 0.9134], ["Sc", 0.2493, 0.747, 0.9375], ["O", 0.9986, 0.4029, 0.5498], ["Ba", 0.3704, 0.777, 0.6127], ["N", 0.6816, 0.0963, 0.6103], ["N", 0.929, 0.9973, 0.4643], ["O", 0.7144, 0.4191, 0.5859], ["O", 0.0997, 0.9129, 0.5303], ["O", 0.4165, 0.3542, 0.9616], ["O", 0.4135, 0.9205, 0.852], ["N", 0.8739, 0.8943, 0.5856], ["Sc", 0.2877, 0.2942, 0.5304], ["Sc", 0.7226, 0.3673, 0.7839], ["Sc", 0.8617, 0.5146, 0.5649], ["N", 0.1558, 0.8816, 0.9071], ["N", 0.6047, 0.7492, 0.8875], ["O", 0.8387, 0.7425, 0.447], ["O", 0.5521, 0.504, 0.8853], ["N", 0.6609, 0.8854, 0.6831], ["Sc", 0.8856, 0.9135, 0.7048], ["O", 0.3891, 0.6071, 0.7163], ["Sc", 0.1908, 0.2412, 0.8389], ["N", 0.8968, 0.8367, 0.9679], ["O", 0.1651, 0.1623, 0.5348], ["Sc", 0.7532, 0.7583, 0.5571], ["Sc", 0.7334, 0.7716, 0.9337], ["O", 0.8648, 0.0402, 0.6637], ["Ba", 0.2004, 0.2636, 0.6522], ["O", 0.6588, 0.772, 0.8067], ["N", 0.6625, 0.9349, 0.9514], ["O", 0.2604, 0.8126, 0.7988], ["Sc", 0.2651, 0.4952, 0.4696], ["Sc", 0.2353, 0.0402, 0.9264], ["Ba", 0.22, 0.4043, 0.9348], ["O", 0.3919, 0.8827, 0.4344], ["O", 0.8733, 0.0615, 0.916], ["N", 0.6101, 0.7895, 0.5906], ["O", 0.6045, 0.9883, 0.4573], ["O", 0.7494, 0.2098, 0.813], ["O", 0.6409, 0.0028, 0.8654], ["Sc", 0.7467, 0.278, 0.6191], ["Sc", 0.4975, 0.63, 0.92], ["O", 0.907, 0.1328, 0.5482], ["Sc", 0.5178, 0.9095, 0.9003], ["O", 0.1241, 0.1286, 0.4321], ["O", 0.0396, 0.6375, 0.5662], ["O", 0.2075, 0.103, 0.8757], ["O", 0.7649, 0.8903, 0.5135], ["Ba", 0.8611, 0.4253, 0.8824], ["N", 0.8607, 0.4126, 0.4371], ["Sc", 0.9046, 0.0664, 0.6093], ["Sc", 0.5154, 0.5455, 0.7525], ["O", 0.2766, 0.491, 0.5286], ["O", 0.084, 0.5185, 0.4542], ["O", 0.0333, 0.3337, 0.8451], ["O", 0.2935, 0.34, 0.87], ["N", 0.4878, 0.8613, 0.7536], ["O", 0.7351, 0.2513, 0.9003], ["O", 0.0616, 0.9518, 0.7238], ["O", 0.3151, 0.6096, 0.9092], ["Ba", 0.9305, 0.2511, 0.7002], ["O", 0.0853, 0.0992, 0.6109], ["O", 0.8326, 0.6478, 0.6039], ["O", 0.2427, 0.5665, 0.6241], ["Sc", 0.7869, 0.1803, 0.9485], ["O", 0.2337, 0.1833, 0.7202], ["O", 0.1443, 0.4226, 0.7062], ["O", 0.023, 0.182, 0.7721], ["O", 0.3252, 0.87, 0.6863], ["Ba", 0.9507, 0.5961, 0.7204], ["Sc", 0.2498, 0.5551, 0.6827], ["Sc", 0.8689, 0.1016, 0.7859], ["N", 0.4646, 0.6196, 0.8043], ["N", 0.2602, 0.3099, 0.4696], ["Ba", 0.0027, 0.2723, 0.4809], ["Ba", 0.4551, 0.1415, 0.6111], ["Sc", 0.7823, 0.5754, 0.4645], ["Sc", 0.5263, 0.0212, 0.9753], ["Sc", 0.6951, 0.0953, 0.6856], ["O", 0.4562, 0.2507, 0.5448], ["N", 0.1277, 0.6558, 0.9764], ["O", 0.0411, 0.5644, 0.7938], ["N", 0.6354, 0.6263, 0.434], ["Sc", 0.7768, 0.9078, 0.4567], ["N", 0.6278, 0.6457, 0.9702], ["Sc", 0.4873, 0.9387, 0.701], ["O", 0.2123, 0.3564, 0.7897], ["O", 0.7345, 0.4887, 0.8244], ["Sc", 0.1517, 0.0794, 0.7547]]}, "structure_after_r2scan": {"lattice_angstrom": [[11.347, 0.0, 0.0], [0.0, 11.347, 0.0], [0.0, 0.0, 34.449]], "sites_fractional": [["Al", 0.0061, 0.0282, 0.4191], ["Ga", 0.237, 0.2418, 0.4185], ["Al", 0.9907, 0.481, 0.413], ["Ga", 0.2749, 0.7676, 0.4144], ["Al", 0.5029, 0.972, 0.4169], ["Ga", 0.7815, 0.3121, 0.4011], ["Al", 0.5136, 0.5293, 0.4173], ["Ga", 0.7358, 0.7104, 0.3993], ["As", 0.1272, 0.3682, 0.3711], ["As", 0.3836, 0.1237, 0.3782], ["As", 0.119, 0.8777, 0.3773], ["As", 0.3749, 0.6268, 0.3713], ["As", 0.6073, 0.3827, 0.3713], ["As", 0.8739, 0.135, 0.3724], ["As", 0.6315, 0.8742, 0.3689], ["As", 0.8893, 0.613, 0.365], ["Al", 0.0026, 0.2505, 0.329], ["Ga", 0.2515, 0.0013, 0.3342], ["Al", 0.0063, 0.7552, 0.3299], ["Ga", 0.2483, 0.4996, 0.3305], ["Al", 0.4951, 0.2449, 0.331], ["Ga", 0.7535, 0.0056, 0.3293], ["Al", 0.499, 0.7489, 0.3291], ["Ga", 0.7473, 0.497, 0.3282], ["As", 0.1246, 0.125, 0.2882], ["As", 0.3754, 0.375, 0.2882], ["As", 0.1246, 0.625, 0.2882], ["As", 0.3754, 0.875, 0.2882], ["As", 0.6246, 0.125, 0.2882], ["As", 0.8754, 0.375, 0.2882], ["As", 0.6246, 0.625, 0.2882], ["As", 0.8754, 0.875, 0.2882], ["Al", 0.0, 0.0, 0.247], ["Ga", 0.25, 0.25, 0.247], ["Al", 0.0, 0.5, 0.247], ["Ga", 0.25, 0.75, 0.247], ["Al", 0.5, 0.0, 0.247], ["Ga", 0.75, 0.25, 0.247], ["Al", 0.5, 0.5, 0.247], ["Ga", 0.75, 0.75, 0.247], ["As", 0.1246, 0.375, 0.2059], ["As", 0.3754, 0.125, 0.2059], ["As", 0.1246, 0.875, 0.2059], ["As", 0.3754, 0.625, 0.2059], ["As", 0.6246, 0.375, 0.2059], ["As", 0.8754, 0.125, 0.2059], ["As", 0.6246, 0.875, 0.2059], ["As", 0.8754, 0.625, 0.2059], ["Al", 0.0, 0.25, 0.1647], ["Ga", 0.25, 0.0, 0.1647], ["Al", 0.0, 0.75, 0.1647], ["Ga", 0.25, 0.5, 0.1647], ["Al", 0.5, 0.25, 0.1647], ["Ga", 0.75, 0.0, 0.1647], ["Al", 0.5, 0.75, 0.1647], ["Ga", 0.75, 0.5, 0.1647], ["As", 0.1246, 0.125, 0.1235], ["As", 0.3754, 0.375, 0.1235], ["As", 0.1246, 0.625, 0.1235], ["As", 0.3754, 0.875, 0.1235], ["As", 0.6246, 0.125, 0.1235], ["As", 0.8754, 0.375, 0.1235], ["As", 0.6246, 0.625, 0.1235], ["As", 0.8754, 0.875, 0.1235], ["Al", 0.9957, 0.0007, 0.081], ["Ga", 0.2465, 0.2581, 0.0814], ["Al", 0.9967, 0.4962, 0.0815], ["Ga", 0.2507, 0.7547, 0.0827], ["Al", 0.5023, 0.9995, 0.0823], ["Ga", 0.755, 0.245, 0.0791], ["Al", 0.4958, 0.5022, 0.0827], ["Ga", 0.7503, 0.7492, 0.0831], ["As", 0.1142, 0.37, 0.0365], ["As", 0.3888, 0.1361, 0.0399], ["As", 0.1209, 0.8737, 0.0411], ["As", 0.3791, 0.6322, 0.041], ["As", 0.6238, 0.3814, 0.0411], ["As", 0.8727, 0.1095, 0.0335], ["As", 0.62, 0.8675, 0.0406], ["As", 0.8778, 0.6282, 0.0407], ["Al", 0.0193, 0.211, 0.9889], ["Ga", 0.2136, 0.0453, 0.0133], ["Al", 0.0041, 0.7427, 0.9943], ["Ga", 0.1986, 0.5591, 0.0133], ["Al", 0.5059, 0.2761, 0.9933], ["Ga", 0.7802, 0.926, 0.9916], ["Al", 0.5076, 0.7399, 0.9918], ["Ga", 0.704, 0.5514, 0.0078], ["N", 0.4161, 0.7882, 0.9515], ["N", 0.1456, 0.1234, 0.9719], ["Sc", 0.1562, 0.9537, 0.5815], ["N", 0.8664, 0.9608, 0.8306], ["Ba", 0.5386, 0.4479, 0.5357], ["N", 0.6901, 0.2611, 0.676], ["O", 0.4183, 0.0366, 0.9308], ["Ba", 0.042, 0.7042, 0.4928], ["Sc", 0.6089, 0.5829, 0.8416], ["O", 0.9102, 0.2441, 0.6199], ["O", 0.8706, 0.3634, 0.7564], ["O", 0.1354, 0.8223, 0.6196], ["Ba", 0.4862, 0.7399, 0.4828], ["O", 0.8518, 0.7688, 0.8886], ["O", 0.6429, 0.6005, 0.7267], ["Ba", 0.6544, 0.611, 0.6495], ["Ba", 0.6505, 0.0879, 0.5286], ["O", 0.1891, 0.3228, 0.5823], ["Sc", 0.2429, 0.9319, 0.8427], ["O", 0.3678, 0.3451, 0.6872], ["Sc", 0.2588, 0.3166, 0.7344], ["Sc", 0.9674, 0.7435, 0.6084], ["Sc", 0.7345, 0.8397, 0.8486], ["N", 0.7524, 0.5843, 0.5207], ["O", 0.9475, 0.767, 0.6676], ["Sc", 0.0305, 0.2327, 0.5701], ["Sc", 0.4589, 0.7776, 0.8095], ["O", 0.3274, 0.9599, 0.5801], ["Sc", 0.7773, 0.0884, 0.865], ["Sc", 0.1231, 0.8199, 0.6811], ["Sc", 0.1516, 0.4972, 0.5743], ["Ba", 0.5059, 0.0864, 0.7876], ["Sc", 0.5282, 0.2771, 0.7047], ["O", 0.2573, 0.7005, 0.4635], ["O", 0.8378, 0.7716, 0.7453], ["Sc", 0.9237, 0.9623, 0.5253], ["O", 0.4406, 0.5095, 0.4616], ["O", 0.6084, 0.1763, 0.9726], ["O", 0.7918, 0.0419, 0.7343], ["Sc", 0.304, 0.7363, 0.7397], ["Ba", 0.2589, 0.5291, 0.8332], ["Sc", 0.6928, 0.9016, 0.6228], ["N", 0.5116, 0.0944, 0.7082], ["Ba", 0.2368, 0.0094, 0.4845], ["Sc", 0.659, 0.7635, 0.7455], ["Ba", 0.5044, 0.2685, 0.8939], ["O", 0.2491, 0.0633, 0.801], ["N", 0.1523, 0.6742, 0.712], ["N", 0.546, 0.3397, 0.7605], ["Sc", 0.0206, 0.3703, 0.7909], ["Ba", 0.009, 0.7642, 0.7964], ["O", 0.9247, 0.278, 0.9558], ["Sc", 0.9616, 0.8929, 0.9109], ["Sc", 0.2455, 0.7319, 0.9357], ["O", 0.9856, 0.3911, 0.548], ["Ba", 0.3599, 0.7599, 0.6146], ["N", 0.6729, 0.0844, 0.6076], ["N", 0.9249, 0.9916, 0.463], ["O", 0.7041, 0.4035, 0.5845], ["O", 0.0914, 0.9015, 0.5299], ["O", 0.4206, 0.3462, 0.9598], ["O", 0.4079, 0.9004, 0.8519], ["N", 0.8677, 0.8804, 0.5839], ["Sc", 0.2758, 0.2882, 0.5286], ["Sc", 0.7165, 0.3442, 0.7848], ["Sc", 0.8488, 0.5013, 0.5639], ["N", 0.1537, 0.8683, 0.905], ["N", 0.601, 0.7331, 0.8878], ["O", 0.8359, 0.738, 0.4459], ["O", 0.5555, 0.4872, 0.8872], ["N", 0.6449, 0.8651, 0.6821], ["Sc", 0.8739, 0.8909, 0.7043], ["O", 0.3703, 0.5788, 0.7207], ["Sc", 0.1876, 0.2227, 0.8379], ["N", 0.894, 0.8266, 0.9669], ["O", 0.1468, 0.1632, 0.5289], ["Sc", 0.7442, 0.7483, 0.5561], ["Sc", 0.7306, 0.7566, 0.9336], ["O", 0.845, 0.0108, 0.6608], ["Ba", 0.1907, 0.2489, 0.6493], ["O", 0.6514, 0.7524, 0.8068], ["N", 0.6584, 0.9216, 0.9506], ["O", 0.2515, 0.7906, 0.7993], ["Sc", 0.2602, 0.4944, 0.4691], ["Sc", 0.2335, 0.0258, 0.9258], ["Ba", 0.2206, 0.3841, 0.9337], ["O", 0.3871, 0.8813, 0.4328], ["O", 0.8714, 0.0456, 0.9156], ["N", 0.6008, 0.7787, 0.5895], ["O", 0.5997, 0.9833, 0.4564], ["O", 0.7427, 0.1848, 0.8124], ["O", 0.636, 0.9844, 0.8648], ["Sc", 0.7343, 0.263, 0.6193], ["Sc", 0.4931, 0.6121, 0.9203], ["O", 0.8918, 0.1215, 0.5467], ["Sc", 0.5117, 0.8932, 0.9004], ["O", 0.1224, 0.1228, 0.4307], ["O", 0.0287, 0.6238, 0.5661], ["O", 0.2093, 0.087, 0.8752], ["O", 0.7582, 0.8814, 0.5121], ["Ba", 0.8634, 0.411, 0.8837], ["N", 0.8554, 0.4138, 0.4347], ["Sc", 0.8923, 0.054, 0.6081], ["Sc", 0.5056, 0.5211, 0.7539], ["O", 0.2669, 0.4847, 0.5281], ["O", 0.0816, 0.5172, 0.4519], ["O", 0.0308, 0.3146, 0.8461], ["O", 0.2926, 0.3235, 0.868], ["N", 0.4778, 0.8373, 0.7543], ["O", 0.7347, 0.2358, 0.8989], ["O", 0.0477, 0.9293, 0.7241], ["O", 0.3117, 0.5924, 0.9086], ["Ba", 0.9254, 0.2273, 0.7007], ["O", 0.0737, 0.0851, 0.6076], ["O", 0.8198, 0.6348, 0.6022], ["O", 0.2311, 0.549, 0.6252], ["Sc", 0.7869, 0.1684, 0.9474], ["O", 0.2036, 0.1629, 0.7169], ["O", 0.1288, 0.4026, 0.7051], ["O", 0.0142, 0.1574, 0.7737], ["O", 0.3121, 0.8462, 0.6878], ["Ba", 0.9353, 0.5713, 0.7212], ["Sc", 0.2349, 0.5356, 0.6845], ["Sc", 0.8612, 0.0775, 0.7858], ["N", 0.4619, 0.5966, 0.806], ["N", 0.2564, 0.3105, 0.4676], ["Ba", 0.9998, 0.2709, 0.4785], ["Ba", 0.4457, 0.1244, 0.6088], ["Sc", 0.7745, 0.5726, 0.4628], ["Sc", 0.5276, 0.0151, 0.9748], ["Sc", 0.6837, 0.0747, 0.6869], ["O", 0.4425, 0.2401, 0.5437], ["N", 0.1249, 0.6488, 0.9762], ["O", 0.0299, 0.5422, 0.7945], ["N", 0.6296, 0.628, 0.4317], ["Sc", 0.7719, 0.9029, 0.4558], ["N", 0.6233, 0.6375, 0.9711], ["Sc", 0.4742, 0.9176, 0.7022], ["O", 0.2021, 0.3355, 0.7885], ["O", 0.7311, 0.4666, 0.8249], ["Sc", 0.1415, 0.0558, 0.7546]]}, "definitions": "The barrier for holes is the channel's valence edge less the insulator's, and that for electrons is the insulator's conduction edge less the channel's. By our own rule, the glass's valence edge passes over one filled level for every 20 anions, which in oxides usually puts it 0.2 to 0.7 eV under the highest, and with nitrogen can put it further. Its conduction edge passes over up to as many empty levels that are spread over fewer than ten atoms.", "run_times": ["r²SCAN and HSE06 on the channel's crystal in our DFT code (8 atoms): 41 s on 16 vCPUs (AMD EPYC).", "melt, quench and vibrations of the glass with PET-MAD, 6 runs (102 atoms): 1,919 to 2,031 s each on 4 vCPUs (AMD EPYC).", "r²SCAN relaxation of the glass in our DFT code, 6 runs (102 atoms): 151 to 1,035 s each on 16 vCPUs (AMD EPYC, Intel Xeon).", "levels of the glass in our DFT code, once with HSE06 and twice with dielectric-dependent PBE0, 6 runs (102 atoms): 295 to 600 s each on 16 vCPUs (AMD EPYC, Intel Xeon).", "melt and quench of the insulator on the channel with PET-MAD, 10 runs (229 atoms): 680 to 1,162 s each on 16 vCPUs (AMD EPYC, Intel Xeon).", "r²SCAN relaxation of the stack in our DFT code, 10 runs (229 atoms): 217 to 605 s each on 16 vCPUs (AMD EPYC, Intel Xeon)."]}